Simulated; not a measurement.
{"formula": "C9H10NO12Pr", "space_group": "P-1", "property": "Bader charges", "method": {"name": "r²SCAN+rVV10, with Bader's analysis of the density", "program": "our DFT code", "known_error": "In our tests on ten compounds of lanthanides with 4f in the core, our DFT code's charge on the lanthanide was 0.03 to 0.08 e higher than VASP's, and no other element's differed by more."}, "notes": ["Sites are numbered by element in the order of the structure's list, and are given only where an element's atoms differ by 0.05 e or more.", "A Bader charge is not an oxidation state: in a salt it's usually smaller, and in an alloy it also counts how the atoms share the space.", "Our own script averages the atoms' charges, and gives any maximum of the density on a bond between two like atoms of a non-metal or metalloid to those atoms.", "The remaining notes are on the crystal's structure and ground state.", "Pr is calculated as trivalent, with its 4f electrons held in the core, so their moment and levels are left out. Its PAW file is pslibrary's, regenerated with an added f projector that was set by agreement with VASP.", "Pr's filled 4f level can really lie above the anions' bands, and narrow the gap greatly.", "The gap in r²SCAN+rVV10 is usually too narrow, unless a real 4f level lies inside it."], "structure": {"cell": {"a": 8.209, "b": 8.991, "c": 9.444, "alpha": 97.12, "beta": 115.68, "gamma": 94.09}, "sites": [["N", "2i", 0.2253, 0.0802, 0.4716], ["H", "2i", 0.0837, 0.7336, 0.0548], ["H", "2i", 0.0962, 0.3181, 0.9404], ["H", "2i", 0.1132, 0.5078, 0.6779], ["H", "2i", 0.2278, 0.5988, 0.8515], ["H", "2i", 0.3223, 0.7612, 0.7183], ["H", "2i", 0.3187, 0.0693, 0.0739], ["H", "2i", 0.3939, 0.7149, 0.0998], ["H", "2i", 0.4012, 0.4763, 0.1504], ["H", "2i", 0.4846, 0.4979, 0.331], ["H", "2i", 0.4573, 0.3441, 0.9421], ["Pr", "2i", 0.1714, 0.3028, 0.3052], ["C", "2i", 0.1705, 0.2518, 0.6577], ["C", "2i", 0.2157, 0.0996, 0.6094], ["C", "2i", 0.2241, 0.9931, 0.8512], ["C", "2i", 0.2508, 0.9861, 0.7035], ["C", "2i", 0.2724, 0.9529, 0.4208], ["C", "2i", 0.2878, 0.9488, 0.2679], ["C", "2i", 0.2972, 0.8523, 0.6499], ["C", "2i", 0.3097, 0.8338, 0.5066], ["C", "2i", 0.3532, 0.6836, 0.4515], ["O", "2i", 0.0422, 0.312, 0.0138], ["O", "2i", 0.0921, 0.9144, 0.8463], ["O", "2i", 0.1218, 0.6, 0.7498], ["O", "2i", 0.1739, 0.2784, 0.7915], ["O", "2i", 0.1385, 0.3426, 0.5593], ["O", "2i", 0.2226, 0.5791, 0.3929], ["O", "2i", 0.2847, 0.0739, 0.2176], ["O", "2i", 0.3052, 0.8261, 0.2027], ["O", "2i", 0.3498, 0.0758, 0.9797], ["O", "2i", 0.4193, 0.6279, 0.043], ["O", "2i", 0.4201, 0.4187, 0.2365], ["O", "2i", 0.4854, 0.33, 0.5247]], "relaxed_in": "r²SCAN+rVV10", "starting_structure": "a measured one from the Crystallography Open Database"}, "values": {"mean_charges_e": {"N": -1.33, "H": 0.59, "Pr": 2.38, "C": 0.92, "O": -1.26}, "charges_of_unlike_sites_e": {"H1": 0.63, "H2": 0.65, "H3": 0.64, "H4": 0.64, "H5": 0.15, "H6": 0.66, "H7": 0.64, "H8": 0.63, "H9": 0.62, "H10": 0.62, "C1": 1.78, "C2": 0.58, "C3": 1.76, "C4": -0.02, "C5": 0.57, "C6": 1.76, "C7": 0.02, "C8": -0.01, "C9": 1.82, "O1": -1.27, "O2": -1.26, "O3": -1.28, "O4": -1.27, "O5": -1.27, "O6": -1.27, "O7": -1.27, "O8": -1.27, "O9": -1.23, "O10": -1.23, "O11": -1.25, "O12": -1.29}, "mean_basin_volumes_Å3": {"N": 12.2, "H": 2.1, "Pr": 16.3, "C": 7.0, "O": 16.3}}, "ground_state": {"method": "r²SCAN+rVV10", "program": "our DFT code", "energy_above_hull_meV_per_atom": 105, "magnetic_order_without_4f_moments": "none"}, "run_times": {"this_property": ["Our DFT code, r²SCAN+rVV10 single point with Bader charges (66 atoms, 72 k-points): 56 s on 16 vCPUs (AMD EPYC)."]}}